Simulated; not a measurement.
{"formula": "Sr2MnWO6", "space_group": "Fm-3m", "property": "band gap and magnetic moments under pressure", "method": {"name": "r²SCAN+U (U = 1.7 eV on Mn and 3 eV on W), from cells of slightly less and more volume with the shape and atoms relaxed, at 0 K", "program": "dft", "known_error": "In our tests of r²SCAN on nine mostly stiff crystals without moments, the gap's dE/d ln V was on average 1.0 eV from the measured one and its dE/dP 7 meV per GPa, though a soft crystal's error per GPa can be many times that, and those tests say nothing of a magnet's slopes."}, "notes": ["The slopes leave out spin–orbit coupling, which can change them.", "The remaining notes are on the crystal's structure and ground state.", "In our tests on oxides of divalent Mn or Ni, the gap in r²SCAN with a U was mostly too narrow, by up to 1.8 eV.", "r²SCAN+U can choose the wrong magnetic order, or give one to a crystal that really has none."], "caution": "Some of these results are doubtful; see the notes after them.", "values": {"gap_slope_with_pressure_meV_per_GPa": -51.9, "gap_slope_with_log_volume_eV": 7.41, "least_direct_gap_slope_with_log_volume_eV": 7.41, "log_moment_slope_with_log_volume": 0.12, "hydrostatic_bulk_modulus_GPa": 143}, "structure": {"cell": {"a": 8.054}, "sites": [["Sr", "8c", 0.25, 0.25, 0.25], ["Mn", "4a", 0, 0, 0], ["W", "4b", 0.5, 0.5, 0.5], ["O", "24e", 0.2625, 0, 0]], "relaxed_in": "r²SCAN+U (U = 1.7 eV on Mn and 3 eV on W)", "starting_structure": "a calculated one from the Materials Project"}, "ground_state": {"method": "r²SCAN+U", "program": "dft", "energy_above_hull_meV_per_atom": 28, "band_gap_eV": 1.9, "band_gap_with_spin_orbit_eV": 1.88, "magnetic_order": "antiferromagnetic"}, "notes_on_the_results": {"notes": ["With 2% less and more volume (steps of 0.02 in ln V), and the shape and atoms relaxed, in the same magnetic order, the pressure changes by +2.99 and −2.72 GPa, which is a bulk modulus of 143 GPa.", "The r²SCAN+U gap changes by −149 meV when squeezed and by +148 meV when stretched, so dE/d ln V is 7.41 eV and dE/dP is −51.9 meV per GPa.", "The gap stays direct, so the least direct gap has nearly the same slope.", "The integral of the spin density's size, which is 0.49 μB per atom, changes by −0.25% when squeezed and by +0.23% when stretched, so d ln m/d ln V is 0.12.", "A small strain leads to a lower energy, so the structure may be unstable, and these results are for it with its symmetry kept.", "The remaining notes are on the crystal's structure and ground state.", "The crystal lies 28 meV per atom above another structure of this formula, a measured one (COD 1532958) in space group P2_1/c."]}, "run_times": {"this_property": ["r²SCAN+U relaxation in a fixed cell, 5 runs (20 atoms, 196 k-points, spin-polarised): from 10 s (1 step) to 68 s (4 steps) on 16 vCPUs, summing to 3.3 min.", "r²SCAN+U single point with band energies, 3 runs (20 atoms, 196 k-points, spin-polarised): from 12 s (bands at 22 k-points) to 29 s (bands at 28 k-points) on 16 vCPUs, summing to 58 s.", "Together these used 69 vCPU-minutes."]}}